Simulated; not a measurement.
{"step": "Ni(dmap)2* → Ni(dmap)* + dmap*", "covered_by": "CH3*, 4 in the cell, or 2.4 a nm²", "abbreviations": {"dmap": "1-dimethylamino-2-propoxide, C5H12NO"}, "face": "NiAl(110)", "about": "Part of a network of reactions for the thermal atomic layer deposition of NiAl on itself. The slab was cut from the crystal at rev-vdW-DF2's lattice (a = 2.881 Å), and is 6.2 Å thick, with its lowest 50% of atoms held and Al and Ni outermost. In rev-vdW-DF2 it had the lowest surface energy of 8 endings of 5 low-index faces that aren't polar, each in its smallest cell, at chemical potentials midway between those of the film's equilibria with its two neighbouring solids. In rev-vdW-DF2's tests of this slab with Cl, CO and an adatom, a finer k-mesh than the energies' moved an energy of adsorption by up to 0.02 eV (1.2%), a wider cell (where the site was the same) by 0.01 eV (1.1%), and more held layers by 0.04 eV (2.9%), where the percentages are of those energies' mean size.", "method": "Plane-wave PAW DFT in our DFT code. rev-vdW-DF2 made the structures and vibrations, from starts that learned potentials proposed, and r²SCAN+rVV10, optB88-vdW and RPBE are single points on those structures. optB88-vdW is close kin to rev-vdW-DF2, so their agreement shows little. RPBE has no dispersion, so it binds large fragments too weakly, to the slab and to each other. A star marks what is adsorbed. Energies are electronic, with no zero-point energy unless they say so. PET-MAD ran with D3 dispersion. The slab is Al56Ni56, with its lowest 56 atoms held, in a cell of 1.64 nm² by 25 Å, with a dipole correction. Its k-mesh is 2×2 shifted for structures and 3×3 for energies, which are extrapolated from a Gaussian smearing of 0.2 eV. Each energy had a search for lower electronic states. rev-vdW-DF2's also tested for a magnet, and the other methods have spin only where it found one. In a bond or a structure the slab's atoms are marked (s) and the layer's (l), and z is from the slab's highest atom under the layer alone. Atoms count as bonded within 1.22 times the sum of their covalent radii plus 0.1 Å, and hollows of different stacking aren't told apart. Wavenumbers are with the slab held still, so by the reduced mass the stretch of a bond to one of its atoms is too low, by up to about half where that atom is much the lighter. The layer is held still too, so the stretch of a heavy atom's bond to one of its light atoms can be several times too low. The layer's copies are spectators, and whatever the equation names is added to them. Every structure has that same count, which stay whole on the slab but are arranged anew, and its energy is taken against the layer alone, as its own search arranged it, which needn't be the lowest way. What is added can squeeze the spectators into the rest of a small cell, which can cost more than on a wide face at this coverage. Only a metal atom that is added, bare or in a complex, may bond to spectators, and not if one of its ligands is their like. Any other bond to one counts as another species, and so as another step. Whether such a layer would form, or last at a process's temperature, isn't tested here. Each reactant and product is at its lowest found, in a cell of its own with the whole layer. But Ni(dmap)2* was sought by landing the free molecule, so a lower form may lie behind a barrier. A path may pass through such a form, and the values still count from the given one.", "the_layer_alone_in_rev-vdW-DF2": {"copies_by_their_bonds": {"C to 1 Al": 2, "C to 1 Al and 1 Ni": 2}}, "search": "The learned potential PET-MAD began 64 scans, tried tops in 96 further arrangements of the spectators, and refined the lowest. A further search put DFT's top on the clean face among the spectators. Another search began from a low pose of Ni(dmap)2* that DFT had relaxed. DFT tried only the lowest few paths, and a lower one may exist. Moves between sites, of the spectators too, are taken to be faster than the step.", "known_errors": ["Against 15 barriers of small molecules on Ru, Rh, Ir and NiAl, derived from measurements (three are those of functionals that match molecular beams, one of them RPBE), the mean absolute error was 0.41 eV (46% of the mean size) in rev-vdW-DF2, 0.50 (55%) in r²SCAN+rVV10, 0.35 (39%) in optB88-vdW and 0.16 (18%) in RPBE. On average rev-vdW-DF2 put the 7 from the gas 0.56 eV (77%) too low, the 5 splittings on the surface 0.29 eV (31%) too low and the 3 recombinations 0.28 eV (22%) too high. In rev-vdW-DF2, 29 differences between them of over 0.2 eV (0.87 on average) were 58% off, and 86% had the right sign. So rev-vdW-DF2 missed our pass mark (0.2 eV and 25%, with differences under 50% off and 85% right in sign). RPBE met it. Trends between faces are barely tested. No measured case had a halogen, a precursor or a large ligand, or was on Mo or a silicide.", "In all 26 whole reactions that were checked against tabulated enthalpies (of metal halides, carbonyls and RuO₄), all four methods put the way from the gaseous precursor to the film too far uphill, by a mean 1.6 to 1.9 eV a molecule (47% to 57% of the mean size). Their spread doesn't show this error, and how it's shared among the steps is unknown.", "That check is of clean faces. Among spectators only two values were checked, water's binding among O on Ru and CO's barrier to burning among O on Rh (with 0.44 of a layer, against the measured 0.5), and the mean absolute error was 0.18 eV (20% of the mean size) in rev-vdW-DF2, 0.33 (37%) in r²SCAN+rVV10, 0.18 (21%) in optB88-vdW and 0.27 (30%) in RPBE. These are too few for a pass.", "A lower arrangement may exist. A fragment that is no step's reactant has seldom had such a start.", "Of 161 random states and tops on covered faces, a search twice as long from another seed found one lower by over 0.1 eV for 29 (18%), by 1.12 eV at most, and only a higher one for 25. It found one for 1 of the 2 that had none.", "In 14 random cases with no spin in the narrower cells, VASP's r²SCAN+rVV10 gave the saddles' heights over their two ends within 0.008 eV of this program's on average (1.0% of their mean size), and 0.04 eV at worst."], "outcome": "The top is a saddle that was converged on DFT's forces, with a negative curvature along its mode. DFT relaxations from its two sides gave the structures before and after it. Those could stop at 0.05 eV/Å, so either may be a shelf and no true minimum. It's the highest point of a path of several stages, not all of which DFT followed.", "top_above_the_reactants_eV": {"covered": {"rev-vdW-DF2": 0.17, "r²SCAN+rVV10": 0.13, "optB88-vdW": 0.21, "RPBE": -0.03, "range": "0.24 eV, 178% of their mean size (0.08 eV without RPBE)"}, "clean": {"r²SCAN+rVV10": 1.1, "optB88-vdW": 0.79, "RPBE": 0.78}}, "top_above_the_free_molecule_eV": {"covered": {"rev-vdW-DF2": -1.72, "r²SCAN+rVV10": -2.32, "optB88-vdW": -1.94, "RPBE": 0.14, "range": "2.46 eV, 161% of their mean size (0.60 eV without RPBE)", "signs": "differ, but only by RPBE's"}, "clean": {"r²SCAN+rVV10": -1.4, "optB88-vdW": -1.55, "RPBE": 0.49}}, "rise_of_the_top_from_the_clean_face_eV": {"r²SCAN+rVV10": -0.92, "optB88-vdW": -0.39, "RPBE": -0.34, "signs": "agree"}, "rates": {"about": "By transition-state theory, at kT/h over the highest in free energy of the top and the two sides, with no tunnelling, diffusion or count of equivalent paths. Where two fragments meet, a constant is per site, and is to be multiplied by both coverages. The adsorbate's atoms vibrate harmonically on a rigid slab, with imaginary modes and those under 50 cm⁻¹ raised to that, which understates the entropy of what is loosely bound. They leave out the layer's own vibrations and the entropy of its arrangements. The products apart have no energy here, so no rise to them is counted.", "°C": [200, 300, 400], "forward": {"rev-vdW-DF2_zero_point_change_to_the_top_eV": -0.06, "rev-vdW-DF2_prefactor_over_the_top_at_300_°C_per_s": "1.9e+13", "log10_rate_constant_per_s": {"rev-vdW-DF2": [12.0, 12.3, 12.5], "r²SCAN+rVV10": [12.5, 12.7, 12.8], "optB88-vdW": [11.6, 12.0, 12.2], "RPBE": [13.0, 13.1, 13.1], "range": [1.4, 1.1, 0.9], "range_without_RPBE": [0.9, 0.7, 0.6]}}, "from_the_gas": {"about": "Of an ideal gas that is trapped at every collision, and then either leaves or takes this step, on 15 sites a nm². It assumes a free way to where the path begins, which may be a ready hole in the layer, so the real chance may be orders of magnitude lower.", "collisions_per_site_and_s_at_10_Pa": [5000.0, 4500.0, 4200.0], "log10_chance_per_collision_if_the_way_in_is_free": {"rev-vdW-DF2": [0.0, 0.0, 0.0], "r²SCAN+rVV10": [0.0, 0.0, 0.0], "optB88-vdW": [0.0, 0.0, 0.0], "RPBE": [-7.5, -6.9, -6.5], "range": [7.5, 6.9, 6.5], "range_without_RPBE": [0.0, 0.0, 0.0]}}}, "in_rev-vdW-DF2": {"apart": {"Ni(dmap)2*": "O to 1 Al (×2)"}, "along_the_path": {"before": {"eV_against_the_top_on_the_structures_mesh": -0.1, "parting_Ni1–O27_Å": 1.94, "bonded": "Ni to 1 Ni; O to 1 Al (×2)"}, "top": {"eV_against_the_top_on_the_structures_mesh": 0.0, "parting_Ni1–O27_Å": 2.07, "bonded": "Ni to 2 Al and 1 Ni; O to 1 Al (×2)"}, "after": {"eV_against_the_top_on_the_structures_mesh": -0.52, "parting_Ni1–O27_Å": 3.79, "bonded": "Ni to 2 Al and 2 Ni; O to 1 Al (×2)"}}, "at_the_top": {"bonds_to_the_slab_Å": {"Ni1–Ni(s)": [2.39], "Ni1–Al(s)": [2.72, 2.87], "O8–Al(s)": [1.85], "O27–Al(s)": [1.83]}, "own_bonds_Å": {"C2–C6": 1.52, "Ni1–O8": 2.01, "C6–O8": 1.43, "C6–C9": 1.54, "Ni1–N12": 2.09, "C9–N12": 1.49, "N12–C13": 1.48, "N12–C17": 1.48, "C21–C25": 1.52, "Ni1–O27": 2.07, "C25–O27": 1.43, "C25–C28": 1.54, "C28–N31": 1.47, "N31–C32": 1.46, "N31–C36": 1.46}, "bader_charge_e": -0.97, "bader_charges_e": {"Ni1": 0.58, "C2": 0.03, "C6": 0.5, "O8": -1.26, "C9": 0.28, "N12": -0.94, "C13": 0.29, "C17": 0.3, "C21": 0.02, "C25": 0.51, "O27": -1.28, "C28": 0.32, "N31": -0.95, "C32": 0.33, "C36": 0.33}, "work_function_eV": {"the_layer_alone": 4.51, "with_it": 3.45}, "moment_of_the_cell_μB": 1.28, "wavenumbers_cm-1": "12i 47 50 56 63 73 80 89 95 103 116 137 157 168 181 190 206 226 232 239 250 256 275 284 304 308 329 348 352 357 405 422 440 442 460 491 497 639 653 779 791 846 847 882 901 921 929 978 988 1006 1021 1034 1041 1062 1068 1077 1082 1103 1121 1137 1156 1169 1179 1229 1242 1260 1286 1294 1302 1320 1327 1338 1345 1360 1362 1382 1386 1399 1401 1419 1422 1424 1426 1428 1430 1435 1439 1443 1445 1449 1451 1462 1468 2776 2785 2808 2816 2825 2872 2875 2881 2915 2930 2940 2948 2949 2965 2987 2992 3003 3017 3017 3023 3029 3035 3045 3081", "to_the_nearest_spectators_Å": ["H26–H(l) 2.27", "H18–H(l) 2.44", "H29–H(l) 2.88"], "structure_Å": "Ni1 0.00 0.00 1.90; C2 -0.27 -3.37 3.89; H3 0.19 -4.25 3.42; H4 0.53 -2.79 4.37; H5 -0.97 -3.73 4.67; C6 -1.00 -2.57 2.83; H7 -1.64 -3.29 2.27; O8 -0.05 -2.01 1.92; C9 -1.97 -1.46 3.28; H10 -2.54 -1.78 4.18; H11 -2.69 -1.31 2.45; N12 -1.32 -0.15 3.51; C13 -0.62 -0.12 4.81; H14 0.11 -0.92 4.86; H15 -0.10 0.84 4.90; H16 -1.35 -0.25 5.64; C17 -2.34 0.92 3.52; H18 -2.87 0.93 2.56; H19 -1.85 1.89 3.65; H20 -3.07 0.76 4.34; C21 3.09 -0.33 4.09; H22 3.30 -1.36 3.79; H23 3.90 0.00 4.77; H24 2.15 -0.31 4.65; C25 3.01 0.59 2.88; H26 4.00 0.59 2.38; O27 2.07 0.06 1.93; C28 2.73 2.06 3.20; H29 3.66 2.51 3.62; H30 2.57 2.56 2.22; N31 1.59 2.34 4.07; C32 0.86 3.54 3.65; H33 0.50 3.42 2.62; H34 1.49 4.46 3.68; H35 0.00 3.70 4.30; C36 1.98 2.48 5.47; H37 2.66 3.35 5.62; H38 2.50 1.58 5.82; H39 1.09 2.63 6.10; Al(s) 2.23 -0.14 0.11; Al(s) -0.05 -2.01 0.08; Ni(s) -0.08 0.54 -0.43; H(l) 4.27 -1.56 1.69; H(l) -5.09 0.07 2.00; H(l) 5.19 4.09 1.75"}}, "notes": ["On the clean face, the reactants are still whole on both sides of the saddle, so it only changes how they're bound. ", "The two faces' tops are bound in unlike ways, so their difference includes a change of path.", "In RPBE the reactant lies above the free molecule at this structure, so barriers and rates from that state mean little there."], "doubts": ["The barrier to getting through the layer from the gas has no estimate here, and may be what limits this step."], "run_times": ["a search for a fragment's layers with the learned potential PET-MAD (208 atoms): 7,229 s on 16 vCPUs (AMD EPYC).", "anneals by molecular dynamics, and relaxations with a learned potential, and not DFT (128 atoms): 159 s on one shared H100.", "relaxations with a learned potential, and not DFT (128 atoms): 1 s on one shared H100.", "rev-vdW-DF2 relaxation of a slab in our DFT code, 4 runs (128 atoms): 137 to 263 s each on 16 vCPUs (AMD EPYC, Intel Xeon).", "rev-vdW-DF2 single point on a slab in our DFT code, with a search for lower electronic states, 3 runs (128 atoms): 202 to 323 s each on 16 vCPUs (AMD EPYC, Intel Xeon).", "a search for a fragment's poses with the learned potential PET-MAD (151 atoms): 1,405 s on 16 vCPUs (AMD EPYC).", "a search for a step's saddles with the learned potential PET-MAD, 5 runs (151 to 167 atoms): 2,141 to 7,469 s each on 16 vCPUs (AMD EPYC, Intel Xeon).", "a search for a fragment's poses among spectators with the learned potential PET-MAD (167 atoms): 784 s on 16 vCPUs (Intel Xeon).", "rev-vdW-DF2 search for a saddle and its ends in our DFT code, with the learned potential PET-MAD choosing the steps, 3 runs (167 atoms): 5,861 to 10,240 s each on 16 vCPUs (AMD EPYC, Intel Xeon).", "r²SCAN+rVV10 single point on a slab in our DFT code, with a search for lower electronic states (128 atoms): 273 s on 16 vCPUs (AMD EPYC).", "optB88-vdW single point on a slab in our DFT code, with a search for lower electronic states (128 atoms): 210 s on 16 vCPUs (Intel Xeon).", "RPBE single point on a slab in our DFT code, with a search for lower electronic states (128 atoms): 206 s on 16 vCPUs (Intel Xeon).", "rev-vdW-DF2 single point on a slab in our DFT code, with a search for lower electronic states (167 atoms): 350 s on 32 vCPUs (Intel Xeon).", "r²SCAN+rVV10 single point on a slab in our DFT code, with a search for lower electronic states (167 atoms): 461 s on 32 vCPUs (AMD EPYC).", "optB88-vdW single point on a slab in our DFT code, with a search for lower electronic states (167 atoms): 528 s on 32 vCPUs (Intel Xeon).", "RPBE single point on a slab in our DFT code, with a search for lower electronic states (167 atoms): 319 s on 32 vCPUs (AMD EPYC).", "rev-vdW-DF2 force constants of an adsorbate by finite differences in our DFT code, 7 runs (167 atoms): 1,920 to 4,230 s each on 16 vCPUs (Intel Xeon)."]}